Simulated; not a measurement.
{"formula": "CrP2O6", "space_group": "C2/c", "property": "relaxed structure and formation energy", "method": {"name": "r²SCAN+U (U = 1 eV on Cr)", "program": "dft", "known_error": "On oxides and halides with a U in our tests, it missed measured formation enthalpies by 0.03 eV per atom and volumes by 1% on average. Its competing phases and elements may have used any of our builds. Put on one zero, their energies agreed within 0.13 meV per atom in nine of ten, but about one magnetic run in fifty ended in another state."}, "notes": ["A learned potential took the relaxation's first steps, and DFT finished it. No distortion of lower symmetry was looked for, except any that an order of spins or orbitals brings, so the crystal may be unstable against one.", "The hull is built from a list of measured and predicted phases of these elements, in the same method. Most of those were relaxed by a learned potential and then loosely by DFT, which in a few left the potential's cell as it was.", "The energies of the metals with a U, and of O₂, F₂ and Cl₂, each have a shift that is fitted to measured formation enthalpies.", "A label such as Cr1 counts that element's sites, in the structure's order.", "The formation energy is relative to Cr's fitted energy, black P (measured enthalpies usually start from red P or else from white P, which lies higher) and O₂'s fitted energy.", "The relaxed crystal is itself among the listed phases, one from the Materials Project.", "In our tests on oxides, the gap in r²SCAN with a U missed measured ones by 0.5 eV on average, and was about as often too wide as too narrow.", "r²SCAN+U can choose the wrong magnetic order, or give one to a crystal that really has none."], "caution": "Some of these results are doubtful; see the notes after them.", "structure": {"cell": {"a": 13.12, "b": 8.218, "c": 9.887, "beta": 120.24}, "sites": [["Cr", "4c", 0.25, 0.25, 0], ["Cr", "4e", 0, 0.5541, 0.25], ["P", "8f", 0.0102, 0.2391, 0.4777], ["P", "8f", 0.1855, 0.0023, 0.1933], ["O", "8f", 0.0334, 0.2636, 0.9094], ["O", "8f", 0.037, 0.3819, 0.4108], ["O", "8f", 0.0816, 0.1257, 0.1624], ["O", "8f", 0.1252, 0.1276, 0.5546], ["O", "8f", 0.2236, 0.4127, 0.8301], ["O", "8f", 0.226, 0.0718, 0.8478]], "relaxed_in": "r²SCAN+U (U = 1 eV on Cr)", "before_relaxation": {"source": "a calculated one from the Materials Project", "space_group": "C2/c", "cell": {"a": 12.985, "b": 8.205, "c": 9.847, "beta": 119.74}, "sites": [["Cr", "4c", 0.25, 0.25, 0], ["Cr", "4e", 0, 0.5534, 0.25], ["P", "8f", 0.0113, 0.2389, 0.4784], ["P", "8f", 0.1855, 0.0017, 0.1937], ["O", "8f", 0.0341, 0.2642, 0.9097], ["O", "8f", 0.0372, 0.3812, 0.4099], ["O", "8f", 0.0787, 0.1223, 0.1592], ["O", "8f", 0.1279, 0.1302, 0.5573], ["O", "8f", 0.2231, 0.4115, 0.8292], ["O", "8f", 0.2249, 0.0708, 0.8483]]}}, "values": {"formation_energy_eV_per_atom": -2.343, "energy_above_hull_meV_per_atom": 50, "band_gap_eV": 2.32, "gap_is_direct": true, "least_direct_gap_eV": 2.32, "density_g_per_cm3": 3.03, "volume_Å3_per_atom": 12.79, "magnetic_order": "ferrimagnetic", "kind_of_order_is_decided_in_this_method": true, "net_moment_μB_per_formula_unit": 0.0, "dimensions_of_bonding": 3, "is_polar": false, "nearest_neighbours_Å": {"P–O": 1.47, "Cr–O": 2.0}, "neighbours": {"Cr1": "6 O (2 at 2.01, 2 at 2.04 and 2 at 2.52 Å) [CrO₆ octahedron, uneven bonds]", "Cr2": "6 O (2 at 2.00, 2 at 2.06 and 2 at 2.64 Å)", "P1 and P2": "4 O at 1.47 to 1.60 Å", "O1 and O5": "1 P at 1.50 Å and 2 Cr (1 at 2.04 to 2.06 and 1 at 2.52 to 2.64 Å)", "O2 and O6": "1 P at 1.47 Å and 1 Cr at 2.00 to 2.01 Å (P–O–Cr 155 to 157°)", "O3 and O4": "2 P at 1.59 to 1.60 Å (137° apart)"}, "shortest_distances_of_other_pairs_Å": {"Cr–Cr": 3.36}, "lowest_mixture_of_other_formulas": [{"formula": "Cr2P4O13", "space_group": "P2_1/c", "share_of_atoms": 0.844, "formation_energy_eV_per_atom": -2.445, "structure_is_from": "the Materials Project"}, {"formula": "CrPO4", "space_group": "Imma", "share_of_atoms": 0.133, "formation_energy_eV_per_atom": -2.47, "structure_is_from": "the Materials Project"}, {"formula": "P", "share_of_atoms": 0.022}], "energy_above_that_mixture_meV_per_atom": 50}, "notes_on_the_results": {"notes": ["Its formula gives only the ratio of its atoms. Judged by their distances, some form P4O12 groups.", "Through its 6 O, each Cr shares edges with 2 Cr, and corners with 6 P. Through its 4 O, each P shares corners with 3 Cr and 2 P (P–O–P 137°).", "Another structure of this formula, one from the Materials Project in space group Pbca, lies 10 meV per atom above the crystal.", "Its opposed Cr moments are equal, as in an antiferromagnet, and it counts as ferrimagnetic only because no symmetry relates their sites.", "Occupations of the d shells' natural orbitals, out of 1 for each spin, with U = 1 eV on Cr: Cr1, majority 0.99 × 2, 0.98, 0.95, 0.20 and minority 0.15, 0.07, 0.05, 0.04, 0.03; Cr2, majority 0.99 × 2, 0.98, 0.95, 0.20 and minority 0.15, 0.06, 0.05, 0.03 × 2.", "The electrons with a U may settle in several states, and this is the lowest that a search found in this cell.", "The band gap is direct, at Γ. Both edges of the gap belong to the spin of the positive moments."]}, "run_times": {"relaxation_and_ground_state": ["The learned potential PET-OMat, first guess at the structure, which DFT may not use (36 atoms): 10 s on 4 vCPUs (AMD EPYC).", "r²SCAN+U single point, 17 runs (spin-polarised): from 8 s (36 atoms, 16 k-points, light settings) to 49 s (72 atoms, 48 k-points) on 16 vCPUs (AMD EPYC), summing to 5.5 min.", "r²SCAN+U search for the lowest filling of the orbitals, 2 runs (36 atoms, 9 k-points, spin-polarised, light settings): 24 to 31 s each on 4 vCPUs (AMD EPYC).", "r²SCAN+U relaxation, 3 runs (spin-polarised): from 24 s (36 atoms, 24 k-points, 8 steps) to 1.9 min (72 atoms, 48 k-points, 6 steps) on 16 vCPUs (AMD EPYC), summing to 3.5 min.", "r²SCAN+U single point with band energies, 5 runs (36 atoms, 96 k-points, spin-polarised): from 32 s to 65 s (both of those: bands at 17 k-points) on 16 vCPUs (AMD EPYC), summing to 3.8 min.", "Together these used 3.5 vCPU-hours."]}}